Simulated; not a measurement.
{"formula": "Li3NpSb2Se6", "space_group": "C2/m", "property": "Mössbauer parameters", "of": {"nucleus": "237Np"}, "method": {"name": "r²SCAN", "program": "dft", "known_error": "In our tests its isomer shifts missed 6 measured ones by 6 mm/s on average, of a range of 92."}, "notes": ["The parameters are for atoms at rest. They are calculated with harder PAW data than usual. Velocities are for the γ ray of 59.54 keV. The coupling is eQVzz, for the ground level's tabulated quadrupole moment Q of +3886 mb (Stone, IAEA, INDC(NDS)-0833, 2021).", "The isomer shift is against NpAl₂, from the density at the nucleus by a straight line that is fitted to the measured shifts of 6 sites. So few sites, of which only one is in a metal, make the known error itself unsure. The one of Np(VI) was missed by 16 mm/s when it was left out of the fit. We haven't compared this nucleus's calculated couplings with measured ones.", "Spin–orbit coupling is left out, which can move the gradients at and beside Np and Sb. In our tests it moved some heavy elements' by next to nothing, and Bi's in Bi₂Se₃ by over half.", "The gradients are those of the magnetic state, whose order, uneven filling of the orbitals or slight distortion can give a site a gradient or an asymmetry that the structure's symmetry forbids.", "The remaining notes are on the crystal's structure and ground state.", "A partly filled 5f shell has several states in r²SCAN, and a calculation can end in one that is up to 0.1 eV per atom above the lowest, with another gap and another ranking of the magnetic orders.", "The ground state's moments on neptunium are the spins alone, without the orbital moments that spin–orbit coupling brings. The real moments on neptunium, and their order, may be quite different, or they may vanish.", "r²SCAN puts the filled 5f levels of neptunium too high and the empty ones too low, so the real gap may be much wider than r²SCAN's.", "With spin–orbit coupling a gap in r²SCAN is usually too narrow, so it needn't be nearer the real one than the gap without.", "r²SCAN can choose the wrong magnetic order, or give one to a crystal that really has none."], "caution": "The crystal's structure or ground state is in some doubt; see the notes after the results.", "values": {"sites": {"Np": {"isomer_shift_mm_per_s": 23, "quadrupole_coupling_mm_per_s": null}}}, "structure": {"cell": {"a": 7.095, "b": 12.317, "c": 6.946, "beta": 109.52}, "sites": [["Li", "2a", 0, 0, 0], ["Li", "4g", 0, 0.3197, 0], ["Np", "2d", 0, 0.5, 0.5], ["Sb", "4h", 0, 0.1652, 0.5], ["Se", "4i", 0.2441, 0, 0.7583], ["Se", "8j", 0.2464, 0.1694, 0.2436]], "relaxed_in": "r²SCAN", "starting_structure": "a calculated one from the Alexandria database"}, "ground_state": {"method": "r²SCAN", "program": "dft", "energy_above_hull_meV_per_atom": 16, "magnetic_order": "antiferromagnetic", "kind_of_order_is_decided_in_this_method": false}, "notes_on_the_results": {"notes": ["At Np the calculation gives a quadrupole coupling eQVzz of +3.40 mm/s, from Vzz = +1.74 at 75° to its shortest bond (to Se) and η = 0.78, with Vzz in 10²¹ V/m².", "No quadrupole coupling is given as a value, since the f shell may be partly filled, and this calculation can't be relied on for which of its orbitals are filled.", "No hyperfine field is given, since at Np it usually comes mostly from the 5f electrons' orbital moment, which needs spin–orbit coupling.", "The remaining notes are on the crystal's structure and ground state.", "The ground state's band edges weren't searched for again with spin–orbit coupling, so its gap with that may be too wide.", "Its orders lie further apart than couplings of spins could put them, mostly by their fillings of the 5f orbitals, so the order is in doubt."]}, "run_times": {"this_property": ["r²SCAN single point with electric field gradients (24 atoms, 80 k-points, spin-polarised, 800 eV cutoff): 20 min on 32 vCPUs (Intel Xeon)."]}}